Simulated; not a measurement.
{"material": "amorphous MgAl₂O₄", "defect": "B in place of Al", "method": "These results are calculated by density functional theory, in the hybrid HSE06 unless a key names another functional. The film is modelled by 6 periodic cells, with no surface, which were chosen from 8 for a low energy and a wide gap. First the learned potential PET-MAD-S 1.6 quenched them from the melt at about 60 K/ps, with springs to keep hot anions from pairing. r²SCAN then aged each by keeping whichever of over 100 local disturbances lowered it, and r²SCAN+rVV10 relaxed it to zero stress. Plain r²SCAN then relaxed its atoms once more. Each site is a random Al atom of a cell. The film only relaxes about the defect, and isn't melted or annealed with it, so an impurity that was there during growth may be bonded otherwise. Our plane-wave PAW DFT code relaxed each charge at fixed volume and spin, first in r²SCAN (500 eV) from distorted starts and from the neighbouring charges' structures, and then in HSE06 (450 eV) from the best of those, at the k-point (¼, ¼, ¼), with Γ too for the band edges. Spin–orbit coupling and zero-point motion are left out. Charged cells have Kumagai and Oba's correction, and vertical levels that of Gake et al., both in our own code, with the film's dielectric constants from perturbation theory in r²SCAN, at Γ in one to three of its cells.", "known_error": "In our tests, mostly on vacancies, H and main-group guests in oxides and nitrides, a site's thermodynamic level in HSE06 moved by 0.05 eV in VASP at the same structures (root mean square), by 0.2 in a cell four times as large, and by 0.2 with 60% more starts, which moved a mean of six sites by 0.1. Most hardly moved, and a few by 1 eV or more. Those starts moved HSE06's vertical levels by 0.4 eV, and formation energies in both HSE06 and r²SCAN by 0.2, apart from two sites in Si₃N₄. Where we compared them, HSE06's gaps of such cells lay from about 1.5 eV under measured ones (SiO₂ and AlN) to about 1 over (Nb₂O₅), so whether a level near an edge is in a real film's gap isn't settled.", "check_against_measurements": "In HSE06, eleven vertical levels in amorphous oxides were 0.9 eV from measured absorption, photoemission and detrapping energies (root mean square), which misses our bar of 0.6, though an absorption also has the attraction that these leave out. The error in a change was 1.2 eV, against 2.1 for predicting none. HSE06's thermodynamic levels in two silicate glasses failed against redox potentials in melts: under 80% of pairs were in order, and changes were worse than predicting none. A melt compensates each charge and these cells don't, and the errors follow the defect's charge, by about 1 eV for each unit.", "definitions": "A level is the Fermi level at which two relaxed charges are equal in energy, whatever barrier lies between them. A vertical level keeps the atoms of its first charge, and has no attraction between electron and hole. Each method's edges are its own highest filled and lowest empty levels of the same cell with nothing added. They can be tail states, and they and the film's own traps can lie on the miscoordinated atoms that a fast quench leaves. U is the level at which a charge gains an electron less that at which it loses one. It is given only at sites where every carrier is on or beside the defect, and the spin on the B changes in both steps with no bond between anions made or broken, so its mean needn't be the difference of the mean levels. A carrier counts as spread if under about half of it lies in a sphere of 15 atoms' volume. So small a cell can't hold a shallow, hydrogen-like state. A state with no unpaired electron is spin-restricted. Each method has its own state of each charge, which is the lowest that it found, except that one with a spread carrier has to be 0.7 eV lower to count, and one with a carrier trapped elsewhere 0.5 eV. Charges that weren't tried can be lower, as the film itself can trap further carriers. A bond is any contact within 0.45 Å of the covalent radii's sum that no third atom bridges at over 80°. Formation energies have the Fermi level at the method's own valence edge, and exchange atoms with α-rhombohedral B and fcc Al. They leave out what the glass itself gained, where undoing the defect shows a gain. If the B held all the change, its formal valence would be the charge plus 3. An atom's spin or share is that in its Voronoi cell.", "charges_tried": ["+1", "0", "−1"], "site": "3 of 6", "place_angstrom": [1.16, 3.9, 8.46], "bonds_of_the_Al_that_was_there_in_r2scan": "O at 1.73, O at 1.75, O at 1.78, O at 1.81 Å", "the_host_cells_atoms_by_number_of_bonds_in_r2scan": {"Al": {"4": 21, "5": 7, "6": 2}, "Mg": {"4": 1, "5": 12, "6": 2}, "O": {"2": 1, "3": 33, "4": 24, "5": 2}}, "structure_before_relaxing_made_from_the_r2scan_host": {"lattice_angstrom": [[10.257, -0.256, -0.118], [-0.259, 10.876, 0.151], [-0.118, 0.155, 10.275]], "positions_angstrom": {"Al1": [0.08, 9.85, 8.34], "Al2": [6.68, 8.64, 2.42], "Al3": [3.93, 1.21, 4.32], "Al4": [9.48, 2.02, 6.4], "Al5": [6.28, 7.71, 5.24], "Al6": [9.36, 8.42, 5.81], "Al7": [4.27, 3.64, 5.58], "Al8": [3.64, 8.59, 7.14], "Al9": [1.14, 7.04, 7.9], "Al10": [1.78, 1.08, 2.44], "Al11": [5.8, 4.53, 0.41], "Al12": [5.27, 0.43, 6.73], "Al13": [3.77, 10.62, 1.13], "Al14": [3.07, 3.81, 2.87], "Al15": [6.64, 5.72, 3.09], "Al16": [9.56, 0.28, 4.12], "Al17": [2.87, 5.58, 10.23], "Al18": [6.79, 10.56, 4.98], "Al19": [8.69, 4.76, 9.25], "Al20": [5.14, 2.03, 1.68], "Al21": [5.71, 8.4, 9.66], "Al22": [9.44, 7.4, 2.66], "Al23": [7.99, 2.78, 1.18], "Al24": [7.28, 2.84, 4.12], "Al25": [9.57, 4.56, 3.01], "Al26": [2.18, 1.19, 9.65], "Al27": [8.18, 6.97, 7.84], "Al28": [7.14, -0.04, 0.46], "Al29": [7.73, 10.25, 8.13], "Mg30": [1.93, 0.37, 6.34], "Mg31": [3.72, 7.47, 2.18], "Mg32": [9.62, 1.3, 9.29], "Mg33": [0.47, 7.15, 0.47], "Mg34": [3.81, 6.49, 5.07], "Mg35": [9.17, 4.87, 5.99], "Mg36": [2.66, 8.81, 10.04], "Mg37": [5.04, 6.29, 7.92], "Mg38": [1.63, 9.12, 3.28], "Mg39": [6.68, 3.42, 6.85], "Mg40": [9.62, 10.1, 1.17], "Mg41": [0.87, 3.24, 1.13], "Mg42": [4.36, 3.18, 8.61], "Mg43": [1.13, 6.76, 5.01], "Mg44": [1.37, 3.26, 5.03], "O45": [3.25, 1.27, 1.29], "O46": [4.48, 5.37, 9.58], "O47": [2.63, 7.43, 3.85], "O48": [1.04, 8.44, 9.01], "O49": [4.62, 4.54, 7.04], "O50": [3.19, 4.61, 4.5], "O51": [8.31, 3.09, 5.68], "O52": [8.67, 1.04, 7.57], "O53": [1.17, 0.63, 8.26], "O54": [7.57, 4.23, 0.18], "O55": [0.3, 1.49, 5.36], "O56": [2.46, 2.87, 9.02], "O57": [6.73, 2.59, 2.36], "O58": [9.47, 3.14, 2.0], "O59": [7.78, 7.21, 5.97], "O60": [6.44, 10.02, 9.43], "O61": [7.67, 7.18, 2.67], "O62": [0.44, 3.57, 6.93], "O63": [4.27, 2.52, 3.14], "O64": [5.5, 8.2, 1.16], "O65": [8.5, 9.8, 5.03], "O66": [2.54, 6.92, 0.66], "O67": [5.88, 3.38, 5.03], "O68": [8.71, 8.76, 7.62], "O69": [2.98, 9.26, 1.77], "O70": [1.73, 5.55, 8.79], "O71": [5.24, 2.89, 0.17], "O72": [3.17, 2.18, 5.63], "O73": [6.64, 7.19, 8.77], "O74": [5.64, 0.32, 1.32], "O75": [7.9, 4.92, 7.66], "O76": [9.32, 6.39, 9.23], "O77": [0.14, 8.65, 1.71], "O78": [5.43, 0.59, 4.91], "O79": [5.48, 1.95, 7.55], "O80": [5.45, 5.27, 1.91], "O81": [2.43, 11.02, 3.89], "O82": [-0.14, 8.08, 4.34], "O83": [3.36, -0.14, 9.6], "O84": [0.92, 1.26, 0.61], "O85": [2.45, 7.29, 6.71], "O86": [10.0, 3.5, 9.45], "O87": [0.29, 0.18, 2.87], "O88": [7.74, 9.83, 1.75], "O89": [5.58, 6.46, 4.23], "O90": [3.52, 10.31, 6.87], "O91": [0.55, 9.61, 6.58], "O92": [10.09, 6.56, 6.64], "O93": [2.58, 4.32, 1.26], "O94": [8.13, 1.36, 0.19], "O95": [7.96, 1.1, 4.1], "O96": [-0.27, 6.12, 2.09], "O97": [4.14, 8.21, 8.82], "O98": [6.49, 10.28, 6.78], "O99": [9.13, 10.2, 9.5], "O100": [7.89, 4.6, 3.61], "O101": [4.93, 7.65, 6.36], "O102": [0.27, 4.95, 4.59], "O103": [1.63, 2.76, 3.06], "O104": [6.18, 9.08, 4.08], "B105": [1.16, 3.9, 8.46]}}, "gap_in_hse06_ev": 5.14, "gap_in_r2scan_ev": 4.09, "levels": [{"charges": "+1/0", "above_valence_edge_in_hse06_ev": 0.69, "below_conduction_edge_in_hse06_ev": 4.45, "above_valence_edge_in_r2scan_ev": -0.09, "notes_on_hse06": ["Here a carrier lies mainly on the film's atoms beyond the defect's first neighbours at charge +1, in a trap that the film has anyway or that the defect made."]}, {"charges": "0/−1", "above_valence_edge_in_hse06_ev": 5.91, "below_conduction_edge_in_hse06_ev": -0.77, "above_valence_edge_in_r2scan_ev": 4.93, "notes_on_hse06": ["Here it lies above the conduction edge, so charge −1 is at best metastable."]}], "vertical_levels": [{"from_charge": "−1", "to_charge": "0", "above_valence_edge_in_hse06_ev": 3.49, "below_conduction_edge_in_hse06_ev": 1.65}], "states_in_hse06": [{"charge": "+1", "unpaired_electrons": 1, "carriers": "some trapped elsewhere in the film", "lowest_of_the_charges_tried_at_fermi_levels": "below 0.69 eV", "formation_energy_in_r2scan_ev": 2.21, "correction_included_in_hse06_ev": 0.14, "bonds_of_the_added_B": "O at 1.44, O at 1.50, O at 1.54, O at 1.56 Å", "atoms_with_most_spin": [{"atom": "O91", "spin": 0.87, "from_the_added_atom_angstrom": 5.5, "bonds": "Al at 2.00, Al at 2.02, Mg at 2.12 Å"}], "other_minima": [{"uncorrected_energy_over_this_in_hse06_ev": 0.26, "unpaired_electrons": 1}], "unpaired_electrons_tried_in_either_method": [1], "starts": {"HSE06": 4, "r²SCAN": 9}, "largest_force_ev_per_angstrom": 0.022, "relaxed_positions_of_atoms_that_moved_over_0.15_angstrom": {"Al1": [0.0, 9.84, 8.48], "Al4": [9.57, 2.1, 6.55], "Al6": [9.24, 8.31, 5.8], "Al9": [0.94, 6.9, 8.01], "Al17": [2.79, 5.46, 10.15], "Mg30": [2.0, 0.53, 6.48], "Mg34": [3.83, 6.38, 4.95], "Mg35": [8.93, 5.03, 5.8], "O45": [3.11, 1.29, 1.22], "O56": [2.21, 2.98, 9.07], "O62": [0.63, 3.51, 7.21], "O66": [2.5, 6.86, 0.51], "O70": [1.61, 5.28, 8.72], "O76": [9.47, 6.34, 9.16], "O85": [2.25, 7.31, 6.79], "O86": [10.11, 3.47, 9.34], "O92": [9.93, 6.64, 6.64], "O101": [4.81, 7.57, 6.31]}}, {"charge": "0", "unpaired_electrons": 0, "lowest_of_the_charges_tried_at_fermi_levels": "above 0.69 eV", "formation_energy_in_r2scan_ev": 2.12, "bonds_of_the_added_B": "O at 1.44, O at 1.51, O at 1.55, O at 1.56 Å", "other_minima": [{"uncorrected_energy_over_this_in_hse06_ev": 0.26, "unpaired_electrons": 0}], "unpaired_electrons_tried_in_either_method": [0], "starts": {"HSE06": 2, "r²SCAN": 9}, "largest_force_ev_per_angstrom": 0.042, "relaxed_positions_of_atoms_that_moved_over_0.15_angstrom": {"Al4": [9.57, 2.13, 6.54], "Al9": [1.0, 6.92, 7.98], "Mg35": [8.91, 5.1, 5.79], "O56": [2.22, 3.0, 9.08], "O62": [0.64, 3.52, 7.21], "O70": [1.61, 5.3, 8.75], "O80": [5.6, 5.27, 1.82], "O86": [10.11, 3.48, 9.35]}}, {"charge": "−1", "unpaired_electrons": 1, "carriers": "on or beside the defect", "formation_energy_in_r2scan_ev": 7.04, "correction_included_in_hse06_ev": 0.29, "bonds_of_the_added_B": "O at 1.40, O at 1.47, O at 1.53 Å", "atoms_with_most_spin": [{"atom": "B105", "spin": 0.45}], "unpaired_electrons_tried_in_either_method": [1], "starts": {"HSE06": 1, "r²SCAN": 11}, "largest_force_ev_per_angstrom": 0.043, "relaxed_positions_of_atoms_that_moved_over_0.15_angstrom": {"Al4": [9.56, 2.11, 6.56], "Al9": [0.98, 6.91, 8.0], "Al17": [2.77, 5.44, 10.14], "Al20": [5.44, 2.07, 1.68], "Al23": [8.23, 2.92, 1.01], "Mg31": [3.71, 7.36, 2.08], "Mg35": [8.94, 5.08, 5.86], "O45": [3.05, 1.25, 1.19], "O49": [4.84, 4.48, 7.03], "O50": [3.33, 4.5, 4.45], "O54": [7.48, 4.43, 0.21], "O57": [6.94, 2.73, 2.31], "O58": [9.52, 3.16, 2.21], "O62": [0.46, 3.49, 7.43], "O63": [4.36, 2.4, 3.02], "O66": [2.49, 6.84, 0.53], "O70": [1.64, 5.27, 8.71], "O81": [2.45, 10.96, 3.74], "O85": [2.34, 7.24, 6.8], "O86": [9.51, 3.43, 9.89], "O100": [7.96, 4.72, 3.75], "O102": [0.33, 4.98, 4.72], "B105": [1.64, 3.88, 8.07]}}]}